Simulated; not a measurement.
{"formula": "BePo", "space_group": "F-43m", "property": "elastic stiffness", "method": {"name": "r²SCAN, from the stresses under strains of about 1% with the atoms relaxed, at 0 K", "program": "dft", "known_error": "In our tests of r²SCAN on semiconductors and insulators without moments, the bulk modulus was typically 6% from the measured one (167 crystals), and the shear modulus 4%, mostly too high (57), but no tested crystal had Po."}, "notes": ["The constants are the independent ones, in Voigt's notation.", "The first three moduli are a polycrystal's, as Hill's means of Reuss's and Voigt's bounds, and they give the sound speeds and the Debye temperature. The hydrostatic bulk modulus is a single crystal's, in the limit of zero pressure. The minimum conductivity is Cahill's estimate of what vibrations alone would carry in the same solid fully disordered, at high temperature, and isn't the crystal's.", "An elastically stable crystal can still have unstable vibrations.", "The values leave out spin–orbit coupling.", "The remaining notes are on the crystal's structure and ground state.", "Nearly all the compounds of Po from which the hull is built are copies of like elements' compounds, so a missing competing phase is likelier than usual.", "Without spin–orbit coupling, the gap in r²SCAN of a compound of Pb, Bi or Po can be far wider than the real one, as it is in PbTe and Bi₂Te₃.", "With spin–orbit coupling a gap in r²SCAN is usually too narrow, so it needn't be nearer the real one than the gap without."], "structure": {"cell": {"a": 5.87}, "sites": [["Be", "4a", 0, 0, 0], ["Po", "4c", 0.25, 0.25, 0.25]], "relaxed_in": "r²SCAN", "starting_structure": "a calculated one from the Materials Cloud three-dimensional crystals database, as copied in the data set Massive Atomic Diversity"}, "values": {"bulk_modulus_GPa": 50.7, "shear_modulus_GPa": 34.6, "young_modulus_GPa": 84.6, "poisson_ratio": 0.22, "elastically_stable": true, "elastic_constants_GPa": {"C11": 84.3, "C12": 33.9, "C44": 42.8}, "density_g_per_cm3": 7.16, "hydrostatic_bulk_modulus_GPa": 50.7, "bulk_modulus_bounds_GPa": [50.7, 50.7], "shear_modulus_bounds_GPa": [33.5, 35.8], "universal_anisotropy_index": 0.34, "bulk_over_shear_modulus": 1.46, "young_moduli_along_x_y_z_GPa": [64.9, 64.9, 64.9], "linear_compressibilities_along_x_y_z_per_TPa": [6.57, 6.57, 6.57], "longitudinal_sound_speed_km_per_s": 3.68, "transverse_sound_speed_km_per_s": 2.2, "mean_sound_speed_km_per_s": 2.43, "debye_temperature_K": 247, "minimum_lattice_thermal_conductivity_W_per_m_K": 0.52}, "measured": ["Measured: density 7.3 g/cm³ (sphalerite)."], "ground_state": {"method": "r²SCAN", "program": "dft", "energy_above_hull_meV_per_atom": 0, "magnetic_order": "none"}, "run_times": {"this_property": ["r²SCAN relaxation in a fixed cell for the elastic constants, 2 runs (2 atoms, 7×7×7 k-mesh, 3 steps): 7 to 9 s each on 4 vCPUs (Intel Xeon 6975P-C)."]}}